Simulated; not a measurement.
{"formula": "Ni2ZrSn", "space_group": "Fm-3m", "property": "sound speeds, the Debye temperature, and rough estimates of the thermal conductivity", "method": {"name": "Christoffel's equation for sound, starting from the crystal as relaxed in AM05", "program": "VASP 6.6.1", "run_in": "AM05", "by_quantity": ["Debye temperature, longitudinal speed of sound, transverse speed of sound: AM05, from the elastic constants"], "in_general": "The elastic constants, from strained cells in the ground state's own method, give the speeds and the Debye temperature. Cahill's model gives the conductivity of a glass, and Slack's formula a rough one for the crystal, with no scattering calculated and the anharmonicity guessed from Poisson's ratio. In our test on 51 measured crystals, with r²SCAN's elastic constants, Slack's was typically off by a factor of 2.6, either way. The ground state's own program gives the stresses. Our own scripts fit the elastic constants to them, and apply the published formulas."}, "structure": {"cell": {"a": 6.222}, "sites": [["Ni", "8c", 0.25, 0.25, 0.25], ["Zr", "4a", 0, 0, 0], ["Sn", "4b", 0.5, 0.5, 0.5]], "relaxed_in": "AM05", "starting_structure": "a measured one from the Crystallography Open Database"}, "values": {"longitudinal_sound_speed_of_a_polycrystal_in_km/s": 5.14, "shear_sound_speed_of_a_polycrystal_in_km/s": 2.45, "Debye_mean_of_the_sound_speeds_in_km/s": 2.72, "highest_sound_speed_in_any_direction_in_km/s": 5.5, "lowest_sound_speed_in_any_direction_in_km/s": 1.82, "acoustic_impedance_of_a_polycrystal_in_MRayl": 46.4, "Debye_temperature_from_the_elastic_constants_in_K": 328, "least_lattice_thermal_conductivity_at_300_K_by_Cahill's_model_in_W/(m_K)": 0.83, "lattice_thermal_conductivity_at_300_K_by_Slack's_formula_in_W/(m_K)": null}, "notes_on_the_results": {"notes": ["Sound, from the elastic constants by VASP's AM05: in a polycrystal 5.14 km/s lengthwise and 2.45 in shear, from a bulk modulus of 166 GPa, a shear modulus of 54.2 GPa and a density of 9.03 g/cm³. Its acoustic impedance is 46.4 MRayl.", "The three waves' speeds in km/s are 4.77, 2.99 and 2.99 along a. Over all directions they range from 1.82 to 5.50.", "Debye temperature: 328 K, from a mean speed of 2.72 km/s, which is over the single crystal's directions and weights the slowest waves most.", "Cahill's model gives 0.83 W/(m K) at 300 K for the conductivity that its lattice would have as a glass, which is roughly the least that it could have.", "In AM05 it is a metal, whose electrons carry and scatter heat, so Slack's estimate is left out."]}, "run_times": {"this_calculation": ["The learned potential PET-OMat, finite-difference Hessian to precondition DFT's relaxation, 2 runs (4 atoms): 8 to 9 s each on 4 vCPUs (Intel Xeon).", "VASP, AM05 relaxation in a fixed cell for the elastic constants, 2 runs (4 atoms, 17×17×17 k-mesh): 5.7 min (2 steps) and 8.6 min (3 steps) on 16 vCPUs.", "Together these used 3.8 vCPU-hours."]}}